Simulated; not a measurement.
{"formula": "Sc6PdZn3", "space_group": "P2_1/m", "property": "orbital make-up of the electronic states", "method": {"name": "r²SCAN, with Löwdin's projections of the states", "program": "our DFT code", "known_error": "In our tests on 61 crystals, our DFT code and VASP agreed within 0.05 eV on a centre and 1 point on a share nine times in ten, but another choice of orbitals often changes a share by 10 to 60% of itself, and typically moves a centre by 0.1 eV, or by 0.3 for an early metal's d and 0.7 for a metal's p."}, "notes": ["Our DFT code projects the states on free atoms' orbitals, made orthogonal by Löwdin's method, and our own script averages over energy, so counts and shares are approximate.", "A shell's centre is the mean energy of the middle 80% of its filled states, over all its element's atoms, and its marks are the means around their 10% and 90% points. Its count includes its share of the bonds, so a formally empty shell has one too.", "In our tests against measurement (in arXiv:1505.05245 and arXiv:2007.11150), r²SCAN put the d states of Zn and Cd 1.6 to 3.2 eV too high.", "Energies are from the Fermi level, and states are counted down to −12 eV, or −17 for Sc 3d and Zn 3d. A shell may have gaps between its marks, so its centre is a mean and needn't be a level. Weight in a distant band can pull a mark far out, and the centre too.", "Densities of states are of both spins, and are converged to about 5%, except beside narrow peaks and in dips. Those at the Fermi level are averaged over about 0.1 eV, so beside a steep edge they take in its tail.", "The rest of the states lies in shells that aren't named, such as most elements' outer s, or in no orbital, as between the atoms. Most metals' empty p shells aren't projected on, so their neighbours' counts and shares take in part of that weight.", "The d shell of Sc is wide enough to take in part of the neighbours' states, so its weight in the filled states and at the Fermi level can be too high."], "caution": "The crystal's structure or ground state is in some doubt; see the notes after the results.", "structure": {"cell": {"a": 8.29, "b": 4.759, "c": 10.418, "beta": 108.45}, "sites": [["Sc", "2e", 0.0325, 0.25, 0.4107], ["Sc", "2e", 0.2542, 0.25, 0.0004], ["Sc", "2e", 0.3701, 0.25, 0.3405], ["Sc", "2e", 0.3897, 0.25, 0.6304], ["Sc", "2e", 0.661, 0.25, 0.1837], ["Sc", "2e", 0.8413, 0.25, 0.8304], ["Pd", "2e", 0.5478, 0.25, 0.903], ["Zn", "2e", 0.1012, 0.25, 0.7158], ["Zn", "2e", 0.7282, 0.25, 0.5268], ["Zn", "2e", 0.9776, 0.25, 0.1256]], "relaxed_in": "r²SCAN", "starting_structure": "a calculated one from the Alexandria database"}, "values": {"filled_shells": {"Sc 3d": {"electrons_per_atom": 2.0, "centre_eV": -1.47, "lower_mark_eV": -4.2, "upper_mark_eV": -0.2}, "Pd 4d": {"electrons_per_atom": 9.2, "centre_eV": -3.81, "lower_mark_eV": -4.3, "upper_mark_eV": -3.1}, "Zn 3d": {"electrons_per_atom": 9.9, "centre_eV": -7.18, "lower_mark_eV": -7.4, "upper_mark_eV": -6.9}}, "states_at_the_fermi_level_per_eV_per_atom": 0.72, "mean_states_per_eV_per_atom_in_ranges_from_the_fermi_level": {"−1.5 to 0 eV": 0.73, "−0.3 to 0 eV": 0.66, "0 to 0.3 eV": 0.94, "0 to 1.5 eV": 1.04}, "shares_at_the_fermi_level_percent": {"Sc 3d": 79, "Pd 4d": 3, "Zn 3d": 1, "the rest": 17}, "states_at_the_fermi_level_per_eV_per_atom_of_its_element": {"Sc 3d": 0.95, "Pd 4d": 0.23, "Zn 3d": 0.02}}, "ground_state": {"method": "r²SCAN", "program": "our DFT code", "energy_above_hull_meV_per_atom": 67, "magnetic_order": "ferromagnetic", "kind_of_order_is_decided_in_this_method": false}, "notes_on_the_results": {"notes": ["Within 1.5 eV of the Fermi level the density of states, per eV and atom and averaged over about 0.1 eV, is highest (1.28) at +0.55 eV. Within 1.5 eV of the Fermi level it is lowest (0.54) at the lower end of that range.", "The remaining notes are on the crystal's structure and ground state.", "The magnetic order is undecided, since the lowest states are too close to rank with confidence. DFT often gives a metal weak moments that the real one lacks, so this one's may not be real."]}, "run_times": {"this_property": ["Our DFT code, r²SCAN single point with density of states (20 atoms, 160 k-points, 882-point k-mesh for the density of states, spin-polarised): 4.5 min on 16 vCPUs (AMD EPYC)."]}}